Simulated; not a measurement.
{"series": "Bi on Ga's site in different crystals", "what_changes": "the host, in order of its band gap", "about": "These values are gathered from the members' own records, and the series may have further members that aren't given here. A pair of members is compared in the methods that have both. The methods disagree on it if two put it in opposite orders, each by more than any stated margin, and it's otherwise too close to tell if one is within that margin. Signs are counted likewise. A percentage is null where the mean size is within the margin. Agreement between methods doesn't show that they're right.", "quantities": [{"quantity": "the donor level, at which it stops being positive, in eV below the conduction-band bottom", "methods_and_checks": ["Each member is one guest atom in a supercell at one k-point, corrected for the cell's size, and usually by a larger cell in r²SCAN, which in narrow gaps has four. With VASP its structures were searched for in PBEsol and relaxed in r²SCAN, with rVV10 where that is named. The hybrids HSE06 and DD-RSH-CAM, in our DFT code, start mainly from those and from each other's, and r²SCAN's levels are set against HSE06's band edges, so the three aren't independent. Spin–orbit coupling is left out. Where an element has several sites, members may be on different ones. A value that isn't settled is left out, and the members' own records have further doubts. On 104 measured levels r²SCAN was 14% of the gap off on average, which passed our mark. It missed on 3d metals on a site and in Ge. On 105 measured levels HSE06 was 13% of the gap off on average, which passed our mark. It missed on 3d metals on a site, on interstitials and in Ge. On 98 measured levels DD-RSH-CAM was 16% of the gap off on average, which passed our mark. It missed on 3d metals on a site, on interstitials, in Ge, on single acceptors, on interstitial hydrogen and on 3d metals. The tests of the method as it's run here weren't blind: the calculation, and our rules for which values count, were refined after results on those cases had been seen, though nothing was fitted to them. In earlier blind tests against measurement, all three passed our mark on hydrogen and missed it on single donors, and r²SCAN passed it on 3d metals and missed it on single acceptors. A level in the gap is never negative, so the tally of signs says nothing here."], "members": [{"member": "GaSb (F-43m)", "r²SCAN+rVV10": 0.4, "HSE06": 0.38, "DD-RSH-CAM": 0.6}, {"member": "GaAlSb2 (P-4m2)", "r²SCAN+rVV10": 0.58, "HSE06": 0.61, "DD-RSH-CAM": 0.65}, {"member": "GaAs (F-43m)", "r²SCAN": 0.58, "HSE06": 0.55, "DD-RSH-CAM": 0.74}, {"member": "Ga7AlAs8 (F-43m)", "r²SCAN": 0.65, "HSE06": 0.59, "DD-RSH-CAM": 0.78}, {"member": "Ga3AlAs4 (P-43m)", "r²SCAN": 0.88, "HSE06": 0.82, "DD-RSH-CAM": 0.97}, {"member": "GaAlAs2 (P-4m2)", "r²SCAN": 1.03, "HSE06": 0.98, "DD-RSH-CAM": 1.06}, {"member": "ZnInGaO4 (R3m)", "r²SCAN": 1.51, "HSE06": 1.49, "DD-RSH-CAM": 1.78}, {"member": "GaP (F-43m)", "r²SCAN": 1.24, "HSE06": 1.23, "DD-RSH-CAM": 1.21}, {"member": "Ga3AlP4 (P-43m)", "r²SCAN": 1.21, "HSE06": 1.17, "DD-RSH-CAM": 1.15}, {"member": "GaAl3P4 (P-43m)", "r²SCAN": 1.12, "HSE06": 1.11, "DD-RSH-CAM": 1.12}, {"member": "GaN (P6_3mc)", "r²SCAN": 1.25, "HSE06": 1.2, "DD-RSH-CAM": 1.13}, {"member": "Ga2O3 (C2/m)", "note": "It is (+2/0) in DD-RSH-CAM.", "r²SCAN": 2.08, "HSE06": 2.12, "DD-RSH-CAM": 2.56}, {"member": "Ga2O3 (R-3c)", "note": "It is (+2/0) in HSE06 and DD-RSH-CAM.", "r²SCAN": 2.18, "HSE06": 2.24, "DD-RSH-CAM": 2.57}, {"member": "GaAl7N8 (Cm)", "r²SCAN": 2.58, "HSE06": 2.61, "DD-RSH-CAM": 2.68}], "agreement": {"margin": 0.05, "all methods": {"on_each_member's_sign": {"agree": 14, "disagree": 0}, "on_each_pair's_order": {"agree": 81, "disagree": 1, "too_close_to_tell": 9}}, "DD-RSH-CAM against HSE06": {"on_each_member's_sign": {"agree": 14, "disagree": 0}, "on_each_pair's_order": {"agree": 82, "disagree": 1, "too_close_to_tell": 8}, "mean_difference": 0.136, "mean_absolute_difference_as_percent_of_the_mean_size": 12.4, "mean_absolute_difference_in_changes_between_members_as_percent_of_their_mean_size": 22.7}, "r²SCAN against HSE06": {"on_each_member's_sign": {"agree": 12, "disagree": 0}, "on_each_pair's_order": {"agree": 62, "disagree": 0, "too_close_to_tell": 4}, "mean_difference": 0.0167, "mean_absolute_difference_as_percent_of_the_mean_size": 2.9, "mean_absolute_difference_in_changes_between_members_as_percent_of_their_mean_size": 6.2}, "r²SCAN+rVV10 against HSE06": {"on_each_member's_sign": {"agree": 2, "disagree": 0}, "on_each_pair's_order": {"agree": 1, "disagree": 0}, "mean_difference": -0.005, "mean_absolute_difference_as_percent_of_the_mean_size": 5.1, "mean_absolute_difference_in_changes_between_members_as_percent_of_their_mean_size": 21.7}}}, {"quantity": "formation energy from the elements at 0 K, with the Fermi level in mid-gap, in eV", "methods_and_checks": ["The guest comes from its element at 0 K, and any atom that it replaces returns to its own, so no compound limits their chemical potentials. The Fermi level is in the middle of HSE06's gap, and each method has its own lowest charge there. The elements have r²SCAN's structures and magnetic orders in each method, but for weak moments and moves worth under 0.05 eV, and any change that r²SCAN found in a larger supercell is added in each. Unless it's noted otherwise, the r²SCAN and rev-vdW-DF2 values are VASP's, shifted by our DFT code's difference from it on single points in r²SCAN. The HSE06 value comes from the same code and supercells as its levels, with no dispersion forces. The rev-vdW-DF2 value comes from single points in VASP on r²SCAN's structures and spins, at each charge within 0.5 eV of the lowest in r²SCAN. HSE06's and rev-vdW-DF2's formation energies haven't been checked against measurements."], "members": [{"member": "GaSb (F-43m)", "note": "The charge in mid-gap is +1 in r²SCAN+rVV10, +1 in HSE06, 0 in rev-vdW-DF2.", "r²SCAN+rVV10": 1.93, "HSE06": 2.11, "rev-vdW-DF2": 1.73}, {"member": "GaAlSb2 (P-4m2)", "r²SCAN+rVV10": 1.7, "HSE06": 1.85, "rev-vdW-DF2": 1.64}, {"member": "GaAs (F-43m)", "r²SCAN": 2.57, "HSE06": 2.65, "rev-vdW-DF2": 2.45}, {"member": "Ga7AlAs8 (F-43m)", "r²SCAN": 2.55, "HSE06": 2.63, "rev-vdW-DF2": 2.41}, {"member": "Ga3AlAs4 (P-43m)", "note": "The charge in mid-gap is 0 in r²SCAN, +1 in HSE06, 0 in rev-vdW-DF2.", "r²SCAN": 2.52, "HSE06": 2.64, "rev-vdW-DF2": 2.38}, {"member": "GaAlAs2 (P-4m2)", "r²SCAN": 2.39, "HSE06": 2.51, "rev-vdW-DF2": 2.24}, {"member": "ZnInGaO4 (R3m)", "note": "The charge in mid-gap is +1 in r²SCAN, +1 in HSE06, 0 in rev-vdW-DF2.", "r²SCAN": 3.73, "HSE06": 3.96, "rev-vdW-DF2": 3.51}, {"member": "GaP (F-43m)", "r²SCAN": 3.2, "HSE06": 3.31, "rev-vdW-DF2": 2.94}, {"member": "Ga3AlP4 (P-43m)", "r²SCAN": 3.07, "HSE06": 3.19, "rev-vdW-DF2": 2.84}, {"member": "GaAl3P4 (P-43m)", "note": "The charge in mid-gap is +1 in r²SCAN, +1 in HSE06, 0 in rev-vdW-DF2.", "r²SCAN": 2.77, "HSE06": 2.86, "rev-vdW-DF2": 2.57}, {"member": "GaN (P6_3mc)", "r²SCAN": 4.7, "HSE06": 4.88, "rev-vdW-DF2": 4.53}, {"member": "Ga2O3 (C2/m)", "note": "The charge in mid-gap is +1 in r²SCAN, 0 in HSE06, 0 in rev-vdW-DF2.", "r²SCAN": 3.75, "HSE06": 3.95, "rev-vdW-DF2": 3.48}, {"member": "Ga2O3 (R-3c)", "note": "The charge in mid-gap is +1 in r²SCAN, +2 in HSE06, +1 in rev-vdW-DF2.", "r²SCAN": 4.12, "HSE06": 4.24, "rev-vdW-DF2": 3.92}, {"member": "GaAl7N8 (Cm)", "note": "The charge in mid-gap is +1 in r²SCAN, +1 in HSE06, 0 in rev-vdW-DF2.", "r²SCAN": 5.83, "HSE06": 6.0, "rev-vdW-DF2": 5.5}], "agreement": {"margin": 0.1, "all methods": {"on_each_member's_sign": {"agree": 14, "disagree": 0}, "on_each_pair's_order": {"agree": 85, "disagree": 0, "too_close_to_tell": 6}}, "rev-vdW-DF2 against HSE06": {"on_each_member's_sign": {"agree": 14, "disagree": 0}, "on_each_pair's_order": {"agree": 85, "disagree": 0, "too_close_to_tell": 6}, "mean_difference": -0.331, "mean_absolute_difference_as_percent_of_the_mean_size": 9.9, "mean_absolute_difference_in_changes_between_members_as_percent_of_their_mean_size": 8.8}, "r²SCAN against HSE06": {"on_each_member's_sign": {"agree": 12, "disagree": 0}, "on_each_pair's_order": {"agree": 62, "disagree": 0, "too_close_to_tell": 4}, "mean_difference": -0.135, "mean_absolute_difference_as_percent_of_the_mean_size": 3.8, "mean_absolute_difference_in_changes_between_members_as_percent_of_their_mean_size": 4.6}, "r²SCAN+rVV10 against HSE06": {"on_each_member's_sign": {"agree": 2, "disagree": 0}, "on_each_pair's_order": {"agree": 1, "disagree": 0}, "mean_difference": -0.165, "mean_absolute_difference_as_percent_of_the_mean_size": 8.3, "mean_absolute_difference_in_changes_between_members_as_percent_of_their_mean_size": 11.5}}}]}